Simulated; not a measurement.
{"formula": "K3Au3Sb2", "space_group": "R-3m", "property": "point defect", "of": {"defect": "Ba on Au's site"}, "method": {"name": "DD-RSH-CAM supercell at one k-point, with the atoms held where r²SCAN+rVV10 left them after a search in PBEsol, and corrected for its size", "program": "VASP 6.6.1, with our DFT code for the band gap and the permittivities, and pydefect 0.10.1 for the correction", "known_error": "Seventeen donors' levels were 0.19 eV from measured ones on average, but the six deeper than 0.1 eV were 0.4 off and the worst 1.7."}, "notes": ["Charges from +1 to −3 were calculated, in a supercell of 48 atoms whose images lie 11.8 Å apart. There, at one mean-value k-point, away from Γ, VASP relaxed 24 defect structures with PBEsol, and then, with r²SCAN+rVV10, the best at each charge that the defect held. A relaxation stops, often at its first step in the second functional, once it is predicted to gain under 4 meV more in the first or 8 meV in the second, and that gain is counted. One that runs out of steps may have up to 50 meV left. The size correction (after Kumagai and Oba) uses a static permittivity of 14.5 to 17.2 by axis.", "Only the nearest neighbours are listed, so longer bonds may be left out.", "A shallow level's depth isn't the hybrid's own, since the model takes its mass and permittivity from the study in r²SCAN.", "The remaining notes are on the crystal's structure and ground state.", "Without spin–orbit coupling, a narrow gap in r²SCAN+rVV10 of a compound of Sb, Te, Hg or Tl can be too wide as well as too narrow.", "With spin–orbit coupling a gap in r²SCAN+rVV10 is usually too narrow, so it needn't be nearer the real one than the gap without."], "caution": "Some of these results are doubtful; see the notes after them.", "values": {"host_band_gap_eV": 1.57, "stable_charges": [1, 0], "further_charges_may_be_stable": true, "transition_levels": [{"charges": "+1/0", "above_valence_band_eV": 1.56, "below_conduction_band_eV": 0.01, "kind": "shallow donor"}]}, "structure": {"cell": {"a": 6.154, "c": 21.542}, "sites": [["K", "3a", 0, 0, 0], ["K", "6c", 0, 0, 0.4204], ["Au", "9d", 0.5, 0, 0.5], ["Sb", "6c", 0, 0, 0.2599]], "relaxed_in": "r²SCAN+rVV10", "starting_structure": "a measured one from the Crystallography Open Database"}, "ground_state": {"method": "r²SCAN+rVV10", "program": "our DFT code", "energy_above_hull_meV_per_atom": 0, "magnetic_order": "none"}, "notes_on_the_results": {"notes": ["VASP then ran DD-RSH-CAM on two of the defect's structures and on the perfect cell, with the atoms held. Those are the states that were stable in r²SCAN or might become so, and the hybrid hasn't tested any other charge. The valence-band top is the perfect cell's highest level, moved by r²SCAN's step from its k-point to the true top, and the gap of 1.6 eV is DD-RSH-CAM's by our DFT code. These values leave out spin–orbit coupling, which narrows the ground state's gap by 0.31 eV. DD-RSH-CAM's share of exact exchange falls from 100% at short range to 10% at long range, which is the inverse of the crystal's electronic permittivity, and is half way between at 0.4 Å. Where a band edge is made of d levels whose shell isn't full, DD-RSH-CAM's gap can be far too wide: by 1 to 3 eV in the monoxides from MnO to NiO (Liu et al., 2020, J. Phys.: Condens. Matter 32, 015502). In our tests it is 0.7 eV too wide in TiO₂, whose shell is empty, and in LiCoO₂, whose cobalt has no moment, it is 6.5 eV where HSE06 gives 4.2.", "As the Fermi level rises through the gap, the defect's charge goes from +1 to 0. (+1/0) is shallow: no deeper state of its electron was found, and a hydrogen-like model with a calculated band mass of 0.22 free-electron masses binds it by roughly 0.013 eV. No negative state was found to be stable in the gap.", "Counting from the valence-band top, the study from r²SCAN+rVV10's energies, in HSE06's gap of 1.4 eV, has (+1/0) shallow, about 0.013 eV from the conduction-band bottom by a hydrogen-like model.", "At a charge of +1, it has 2 Au at 3.13 Å, 4 Sb at 3.36 to 3.74 Å and 4 K at 3.49 to 4.09 Å, where Au had 2 Sb at 2.68 Å, 4 Au at 3.08 Å and 2 K at 3.52 Å (of which 2 Au are now 4.27 to 4.33 Å away), and lies 1.8 Å off the site, and one K atom has moved 1.1 Å away from the defect's site.", "In DD-RSH-CAM some of the charge is in a band at a charge of 0, so that state is left out.", "At a charge of −1 the extra electrons spread widely from each of the search's usual starting structures that settled in PBEsol, whose conduction band lies too low. So four distorted starting structures were relaxed again at a k-point where that band lies 0.25 eV higher. The lowest structure that kept those electrons localised gave no such state back at the usual k-point, with its atoms held. A DX centre isn't ruled out.", "These further numbers aren't settled. A state at a charge of 0 isn't counted, since some of the charge is in a band. If it is counted, then by DD-RSH-CAM's own states, at +1 and 0, (+1/0) lies 0.34 eV inside the conduction band. The energy of so spread an electron depends on the cell. At its one k-point, the perfect crystal's lowest empty level lies 0.71 eV above the conduction-band bottom, and the electron gains up to 0.17 eV by exchange with itself."]}, "run_times": {"this_property": ["Our DFT code, r²SCAN DFPT permittivity and Born charges with their ground state (8 atoms, 108 k-points, 7×7×7 k-mesh for the density and further k-points of its own for the field's response): 98 s on 16 vCPUs (AMD EPYC).", "Our DFT code, RPA@r²SCAN dielectric matrix at one q-point with its ground state (8 atoms, 4 k-points, 983 empty bands, 150 eV screening cutoff): 15 s on 16 vCPUs (Intel Xeon).", "Our DFT code, DD-RSH-CAM single point (8 atoms, 108 k-points): 61 s on 16 vCPUs (Intel Xeon).", "Our DFT code, DD-RSH-CAM's screened stand-in single point with band energies (8 atoms, 108 k-points, bands at 2 k-points): 2.2 min on 16 vCPUs (Intel Xeon).", "Our DFT code, r²SCAN single point, 2 runs (8 atoms): 7 s (50 k-points) and 10 s (196 k-points) on 4 vCPUs (AMD EPYC).", "Our DFT code, r²SCAN single point with band energies, 2 runs (8 atoms, 50 k-points): 9 s (bands at 26 k-points) and 13 s (bands at 48 k-points) on 4 vCPUs (AMD EPYC).", "Our DFT code, HSE06 single point with band energies (8 atoms, 108 k-points, bands at 2 k-points): 86 s on 16 vCPUs (Intel Xeon).", "Our DFT code, r²SCAN single point with band energies (8 atoms, 108 k-points, bands at 4 k-points): 8 s on 4 vCPUs (Intel Xeon).", "Our DFT code, r²SCAN DFPT Γ-point phonons, permittivity and Born charges with their ground state (8 atoms, 108 k-points, 7×7×7 k-mesh for the density and further k-points of its own for the field's response): 2.6 min on 16 vCPUs (Intel Xeon).", "pydefect, finite-size charge corrections, 27 runs: 2 to 3 s each on 4 vCPUs, summing to 64 s.", "Its runs, timed or not, include those on the perfect crystal, and the semilocal search for the defect's structures."]}}